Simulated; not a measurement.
{"formula": "Co3Pt", "space_group": "Pmmn", "property": "plasma frequency and Fermi velocity", "method": {"name": "r²SCAN", "program": "The DFT code and BoltzTraP2 26.3.1", "known_error": "In our tests on 28 metals, its plasma frequencies missed the measured ones by 13% in the median and were mostly too high, most of all in the magnets Fe and FeSn, at 1.7 and 2.6 times the measured."}, "notes": ["BoltzTraP2 interpolated the bands from 888 irreducible k-points. The sums over the Fermi surface are at 300 K, without spin–orbit coupling. The plasma frequency is Drude's, unscreened. All electrons are taken to have one mean free path λ, which isn't calculated. Correlations that make electrons heavier are left out.", "These are the figures of the magnetic order that is given, and can change much with that order.", "The remaining notes are on the crystal's structure and ground state.", "r²SCAN puts the magnetic metals Cr, Fe and Co too low in energy beside many of their compounds, so one that has been made can seem unstable, most of all where that element is among its competing phases.", "r²SCAN can give a metal moments that are too large, or that the real one lacks, and can choose the wrong order."], "caution": "The crystal's structure or ground state is in some doubt; see the notes after the results.", "structure": {"origin_choice": 2, "cell": {"a": 4.118, "b": 5.183, "c": 4.495}, "sites": [["Co", "2a", 0.25, 0.25, 0.1904], ["Co", "4e", 0.25, 0.5026, 0.6573], ["Pt", "2b", 0.25, 0.75, 0.1605]], "relaxed_in": "r²SCAN", "starting_structure": "a calculated one from the Alexandria database"}, "values": {"plasma_frequency_eV": 5.42, "rms_fermi_velocity_1e5_m_per_s": 5.23, "resistivity_times_mean_free_path_1e-16_ohm_m2": 11.2, "lowest_plasma_frequency_eV": 5.32, "highest_plasma_frequency_eV": 5.59, "resistivity_times_mean_free_path_along_best_axis_1e-16_ohm_m2": 9.29, "resistivity_times_mean_free_path_along_worst_axis_1e-16_ohm_m2": 12.9, "spin_polarisation_of_current_percent": 66}, "ground_state": {"method": "r²SCAN", "program": "dft", "energy_above_hull_meV_per_atom": 21, "magnetic_order": "ferromagnetic"}, "notes_on_the_results": {"notes": ["The plasma frequency is 5.59 eV along a, 5.34 along c and 5.32 along b, with a root mean square of 5.42.", "The resistivity times λ is 9.29 × 10⁻¹⁶ Ω m² along a, 12.2 along c and 12.9 along b, with a harmonic mean of 11.2.", "The mean plasma frequency is 4.94 eV for the majority spin and 2.23 eV for the minority spin, which add in squares. In these sums the two spins have 0.13 and 0.37 states per eV and atom, with root-mean-square velocities of 9.43 and 2.50 × 10⁵ m/s. With one relaxation time, the current's spin polarisation is 66%, in favour of the majority spin.", "The remaining notes are on the crystal's structure and ground state.", "The crystal lies 21 meV per atom above another structure of this formula, one from the Materials Project in space group P6_3/mmc."]}, "run_times": {"this_property": ["r²SCAN single point with band energies, 7 runs (8 atoms, 882 k-points, spin-polarised): from 22 s (bands at 296 k-points) to 30 s (bands at 320 k-points) on 16 vCPUs (AMD EPYC), summing to 2.9 min.", "BoltzTraP2, band interpolation and Boltzmann transport, 3 runs (8 atoms, 15 bands): from 22 s (354 irreducible k-points) to 26 s (888 irreducible k-points) on 4 vCPUs (AMD EPYC), summing to 71 s.", "Together these used 50 vCPU-minutes."]}}